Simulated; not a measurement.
{"property": "capture of carriers at a defect's level", "host": "cubic BN", "formula": "BN", "space_group": "F-43m", "defect": "Co on a site of B", "symbol": "Co_B", "level": "(+1/0)", "series": ["Capture at the levels of Co_B in cubic BN", "Capture at the (+1/0) level of Co_B in cubic BN, alone and with a neighbouring defect", "Capture at the (+1/0) level of defects on a site of B in cubic BN", "Capture at the (+1/0) level of Co on a cation's site, in several hosts"], "method": "Every value is calculated by DFT, and not measured, in our plane-wave PAW DFT code. Each is under its method's name: the screened hybrid HSE06; DD-r²SCAN, which is r²SCAN with a share of 1/ε∞ = 0.224 of unscreened exact exchange; the middle-range hybrid HISS; or plain r²SCAN, whose gap is too narrow. The cell has 216 sites, on r²SCAN's lattice, with one mean-value k-point and smooth cutoffs centred on 480 eV (HSE06 and HISS) and 510 eV (DD-r²SCAN and r²SCAN). Each charge's start came from a search of many sites, shapes and spins in r²SCAN and HSE06. HSE06 relaxed those starts. To find two states that a downhill path joins, one charge's structure is then given the other charge and relaxed. Each method relaxed both states at those spins, and followed each along the line through the minima, with closed shells kept unpolarised. Lower electronic states were searched for at both minima's structures, and not at the other points. The points take a looser SCF tolerance than the default, which moved a test's energy by under 0.2 meV. Where the carrier leaves its orbital on the defect, the difference of the two curves is extended as a straight line. Levels have Kumagai and Oba's correction (Phys. Rev. B 89, 195205), and count from that method's own band edges. The ions beyond the cell are added, as a second vibration that a point charge displaces, to the relaxation energies, Huang–Rhys factors, light, barriers and cross-sections. Cross-sections follow Alkauskas, Yan and Van de Walle (Phys. Rev. B 90, 075202), on each method's anharmonic curves. All take HSE06's electron–phonon coupling with the bands within 26 meV of the edge, uncorrected for the cell's charge, and a point charge's Sommerfeld factor at HSE06's harmonic mean mass. That analysis is by our own code. There is no spin–orbit coupling, dispersion term, vibrational entropy or narrowing of the gap by vibrations.", "lab_check": {"result": "This kind missed most of the marks that were set before it was compared with measurements. Only its levels passed. The figures are HSE06's, mostly for Si, Ge and GaN, and no gate oxide or silicon nitride was checked.", "levels": "Passed in HSE06 and DD-r²SCAN, and missed in the other two. 55 of 57 were found, and missed by 0.13 eV on average (10% of the gap), and by up to 0.67. DD-r²SCAN's missed by 0.13, HISS's by 0.18 and r²SCAN's by 0.28. Differences within a host missed by 0.14 eV, which is 90% of their mean size, though those over 0.2 eV had the right sign in 93% of pairs. The only three in oxides (Ga₂O₃ and ZnO) were all about 0.4 eV too shallow (34 to 71% of their depth). HSE06's gaps of GaN and AlN are 8% too narrow, and the other hybrids' 5 to 16% too wide. Oxides' gaps may be further off.", "relaxation_energies": "Missed. 20 were too large by 0.17 eV on average (53% of the measured mean), as an offset and not a factor, and the other hybrids' were larger still. In GaN about 0.07 eV of that comes from how the measured ones are defined. Changes within a host were good to 28%, and those over 0.1 eV had the right sign in 96% of pairs. Ten phonon energies were 37% too low, largely as they leave out the ions beyond the cell.", "light": "Missed. All 16 energies were too low, by 0.45 eV on average (17%; DD-r²SCAN's missed by 12% and HISS's by 11%) and by up to 1.3 in ZnO, though changes over 0.2 eV within a host all had the right sign. Ten widths in GaN were within 11% on average, but their order was unreliable.", "cross_sections": "Missed badly. 30 of 44 got a value. The 16 that release under three times their relaxation energy were off by a median factor of 10, and by up to 10⁵. The other 14 were off by a median factor of about 6,000, and by up to 10¹⁰ or more, nearly all too low, as were all 7 at attractive centres.", "barriers": "Missed. The cross-sections' own had a value for only 11, which missed by 0.02 eV on average, or as much as their size. Of the 16 classical barriers on the curves, 8 were under 0.1 eV, and the rest were 0.12 to 2.3 eV. So a high barrier or a small cross-section here doesn't show that the real capture is slow."}, "known_error": "A random sample, of 69 levels of 25 defects, was repeated in HSE06 in a cell about twice as large, at one k-point. In gaps over 2 eV the levels moved by 0.3% of the gap on average, the relaxation energies by 1.5% of their mean and the barriers by 5% of theirs. In narrower gaps those were 1.3%, 7% and 27%, the last mostly in a few cases. Cross-sections typically moved under twofold, but at worst by over 10⁵ (in Ge). By the later, fuller set of those repeats, about one in nine distances between the minima, and one in seven Huang–Rhys factors, moved by 10% or more. Searching 26 crossings in all coordinates changed their barriers by about 20% of their mean, and lowered 5 by over 0.1 eV. In a small cell, VASP's HSE06 repeated 172 sums of the two relaxation energies to 0.3% of their mean in the wider gaps, and to 0.5% in the narrower. In one more it ended in another electronic state, and was 55% higher. A barrier that rests on an extended curve is rough. Searching 47 defects again, with three times the random moves, found a state that was over 0.1 eV lower at 5 of their 154 stable charges (3%), all in oxides.", "definitions": "Q is the mass-weighted distance along the straight line from the higher charge's minimum (x = 0) to the lower's (x = 1). A charge's relaxation energy is its energy at the other's structure above its own minimum. Its phonon energy is from the cell's curvature along Q about that minimum, and its Huang–Rhys factor counts the phonons in its relaxation. A barrier on the curves is the least classical energy at which the two states meet, with the carrier at its band's edge. Tunnelling or a crossing off the line can make a real activation energy far lower, and a repulsive centre's field adds to it. Marcus's is (released − λ)²/4λ, for the mean relaxation energy λ, where the two are within twofold. A capture is inverted if it releases more than the final charge's relaxation energy. Light's energies are vertical ones, between the level and that band's edge. They're given where they lie in the gap and both charges keep the carrier on the defect, and don't show that it glows. A width is at half height, for a Gaussian. It takes one vibration along the line for all those in the cell, and so is narrower than they would give wherever soft and stiff ones both take part. A cross-section is for direct capture by many phonons alone, into one final structure, and is the coefficient over √(3kT/m), with the density-of-states mass. It leaves out capture through excited or hydrogen-like states, other vibrations, Auger capture and light, so a real one can be far larger. The carrier is taken to be in its band, though many oxides trap holes by themselves. A host's atom between the sites, with an empty site beside it, has sometimes just swung aside by about 1 Å, with its bonds whole. A small v is a vacancy.", "notes_with_values_in_HSE06_unless_they_name_another_method": ["Some of these results are doubtful; see the notes after them."], "band_gap_eV": {"HSE06": 5.79, "DD-r²SCAN": 6.68, "HISS": 6.65, "r²SCAN": 5.0}, "level_above_valence_band_eV": {"HSE06": 1.01, "DD-r²SCAN": 1.24, "HISS": 1.11, "r²SCAN": 0.93}, "distance_between_the_minima_u½Å": {"HSE06": 0.76, "DD-r²SCAN": 0.75, "HISS": 0.77, "r²SCAN": 0.89}, "longest_move_of_an_atom_Å": {"HSE06": 0.09, "DD-r²SCAN": 0.09, "HISS": 0.1, "r²SCAN": 0.07}, "part_of_each_relaxation_energy_from_ions_beyond_the_cell_eV": 0.15, "states": [{"charge": 1, "net_spin_μB": 1, "structure_in_HSE06": "One Co lies on a 4-fold site of B, with 4 N at 1.74 to 1.75 Å.", "relaxation_energy_eV": {"HSE06": 0.48, "DD-r²SCAN": 0.49, "HISS": 0.52, "r²SCAN": 0.44}, "phonon_energy_meV": {"HSE06": 70, "DD-r²SCAN": 72, "HISS": 73, "r²SCAN": 60}, "Huang_Rhys_factor": {"HSE06": 5.6, "DD-r²SCAN": 5.6, "HISS": 6.0, "r²SCAN": 5.7}}, {"charge": 0, "net_spin_μB": 2, "structure_in_HSE06": "One Co lies on a 4-fold site of B, with 4 N at 1.76 to 1.79 Å.", "relaxation_energy_eV": {"HSE06": 0.52, "DD-r²SCAN": 0.56, "HISS": 0.58, "r²SCAN": 0.45}, "phonon_energy_meV": {"HSE06": 75, "DD-r²SCAN": 78, "HISS": 79, "r²SCAN": 65}, "Huang_Rhys_factor": {"HSE06": 5.9, "DD-r²SCAN": 6.1, "HISS": 6.4, "r²SCAN": 5.6}}], "electron_capture": {"reaction": "Co_B(+1) + e⁻ → Co_B(0)", "centre": "attractive", "energy_released_eV": {"HSE06": 4.78, "DD-r²SCAN": 5.44, "HISS": 5.54, "r²SCAN": 4.06}, "barrier_rests_on_an_extended_curve_in": "HSE06, DD-r²SCAN, HISS and r²SCAN", "barrier_on_the_curves_eV": {"HSE06": "over 2.5", "DD-r²SCAN": "over 2.5", "HISS": "over 2.5", "r²SCAN": "over 2.5"}, "Marcus's_barrier_eV": {"HSE06": "over 2.5", "DD-r²SCAN": "over 2.5", "HISS": "over 2.5", "r²SCAN": "over 2.5"}, "emitted_light_eV": {"HSE06": 4.26, "DD-r²SCAN": 4.88, "HISS": 4.96, "r²SCAN": 3.61}, "its_width_at_0_K_eV": {"DD-r²SCAN": 0.56, "HISS": 0.57}, "absorbed_light_that_frees_the_carrier_eV": {"HSE06": 5.26, "DD-r²SCAN": 5.93, "HISS": 6.07, "r²SCAN": 4.5}, "doubts_on_the_cross_section": "In HSE06 the capture releases over three times its relaxation energy, where one vibration gives far too little, and other routes usually take over. The coupling is that of one of several orbitals of nearly the same energy, so the carrier's own may differ. An attractive centre often captures much faster through its hydrogen-like states.", "direct_multiphonon_cross_section_at_300_K_cm²": {"HSE06": "under 1e-24", "DD-r²SCAN": "under 1e-24", "HISS": "under 1e-24", "r²SCAN": "under 1e-24"}, "in_HSE06": {"coupling_eV_per_u½Å": 0.032, "coupling_taken_at": "Co_B(0)", "Sommerfeld_factor_at_300_K": 14.0}}, "hole_capture": {"reaction": "Co_B(0) + h⁺ → Co_B(+1)", "centre": "neutral", "energy_released_eV": {"HSE06": 1.01, "DD-r²SCAN": 1.24, "HISS": 1.11, "r²SCAN": 0.93}, "barrier_rests_on_an_extended_curve_in": "HSE06, DD-r²SCAN, HISS and r²SCAN", "Marcus's_barrier_eV": {"HSE06": 0.13, "DD-r²SCAN": 0.25, "HISS": 0.14, "r²SCAN": 0.13}, "emitted_light_eV": {"HSE06": 0.53, "DD-r²SCAN": 0.75, "HISS": 0.59, "r²SCAN": 0.5}, "its_width_at_0_K_eV": {"DD-r²SCAN": 0.48}, "absorbed_light_that_frees_the_carrier_eV": {"HSE06": 1.53, "DD-r²SCAN": 1.8, "HISS": 1.69, "r²SCAN": 1.38}, "doubts_on_the_cross_section": "The coupling is that of one of several orbitals of nearly the same energy, so the carrier's own may differ.", "direct_multiphonon_cross_section_at_300_K_cm²": {"HSE06": 1.6e-16, "DD-r²SCAN": 3.5e-17, "HISS": 1.3e-16, "r²SCAN": 1.6e-16}, "its_range_among_the_hybrids_in_decades": 0.7, "in_HSE06": {"coupling_eV_per_u½Å": 0.11, "coupling_taken_at": "Co_B(0)", "Sommerfeld_factor_at_300_K": 1.0, "coefficient_at_300_K_cm³_per_s": 1.9e-09, "cross_section_cm²": {"150 K": 2e-16, "450 K": 1.7e-16}, "its_activation_energy_near_300_K_eV": 0.0}}, "agreement_between_methods": {"the_level_lies": {"in the gap's lower half": "HSE06, DD-r²SCAN, HISS and r²SCAN"}, "the_lower_barrier_on_the_curves_is": {"the hole's": "HSE06, DD-r²SCAN, HISS and r²SCAN"}, "the_electron's_capture_is": {"inverted": "HSE06, DD-r²SCAN, HISS and r²SCAN"}, "the_hole's_capture_is": {"inverted": "HSE06, DD-r²SCAN, HISS and r²SCAN"}, "range_of_λ_among_the_hybrids_as_percent_of_its_mean": 10}, "atoms_in_HSE06": {"orbital_that_takes_the_carrier": "By Löwdin's projections at x = 0.5 and one k-point, which can make like atoms differ, it has 42% on Co1 (mostly d), 24% on N3 (mostly p), 11% on N1 (mostly p) and 5% on N2 (mostly p), and 2% on the half of the atoms that is furthest from the defect.", "bonds_and_near_distances_that_change_most_Å_from_+1_to_0": ["B2–N1 1.567 → 1.513", "N3–B3 1.565 → 1.513", "B1–N2 1.559 → 1.515", "N2–Co1 1.746 → 1.789", "N3–B4 1.559 → 1.517", "N1–Co1 1.739 → 1.780"], "columns": "atom | place at x = 0, in Å from the defect's middle | move to x = 1, in Å | moments at x = 0 and 1, in μB | Bader charges likewise", "nearest_atoms": ["Co1 | 0.00 0.00 0.00 | 0.03 -0.02 -0.04 | 0.82 1.59 | 1.27 1.23", "N1 | 1.05 1.05 0.91 | -0.03 0.02 0.05 | 0.07 0.09 | -1.90 -2.06", "N2 | -1.05 -1.05 0.93 | -0.01 0.02 0.04 | 0.10 0.11 | -1.94 -2.08", "N3 | 0.99 -0.98 -1.06 | 0.03 -0.04 -0.07 | -0.03 0.09 | -1.81 -2.06", "N4 | -0.98 0.99 -1.06 | 0.00 0.01 -0.01 | -0.03 -0.06 | -1.81 -1.90", "B1 | -1.85 -0.01 1.77 | 0.01 -0.01 0.01 | 0.00 0.01 | 2.23 2.24", "B2 | 0.01 1.85 1.76 | 0.01 0.00 0.01 | 0.00 0.01 | 2.23 2.25", "B3 | -0.01 -1.83 -1.90 | 0.03 -0.01 -0.01 | 0.00 0.01 | 2.24 2.25", "B4 | 1.84 0.02 -1.90 | 0.00 -0.03 -0.01 | 0.01 0.01 | 2.24 2.24"]}, "curves_in_HSE06": {"columns": "x | Q in u½Å | the cell's energy in eV above its own minimum, of Co_B(+1) | of Co_B(0). Brackets mark a point that the curve leaves out, as one charge's electrons are changing their state there or before it, and a dash one that wasn't obtained.", "points": ["-2.79 | -2.12 | 2.597 | (4.261)", "-2.04 | -1.55 | 1.398 | (2.711)", "-1.34 | -1.01 | 0.599 | (1.580)", "-0.65 | -0.49 | 0.140 | (0.802)", "0.00 | 0.00 | 0.000 | (0.369)", "0.25 | 0.19 | 0.021 | 0.214", "0.50 | 0.38 | 0.084 | 0.095", "0.75 | 0.57 | 0.188 | 0.024", "1.00 | 0.76 | 0.329 | 0.000", "1.60 | 1.22 | (0.686) | 0.142", "2.24 | 1.70 | – | 0.604", "2.88 | 2.18 | – | 1.404", "3.55 | 2.69 | – | 2.604"]}, "host_crystal": {"primitive_cell_Å": ["1.8049 -1.8049 0.0000", "-1.8049 0.0000 -1.8049", "1.8049 1.8049 0.0000"], "supercell_matrix": [[-3, 0, 3], [-3, 0, -3], [-3, -6, -3]], "nearest_image_Å": 10.8, "means_over_directions_in_r²SCAN": {"optical_permittivity": 4.46, "static_permittivity": 6.93, "mean_longitudinal_optical_phonon_meV": 161}, "masses_of_one_band_and_valley_in_HSE06": {"electron": {"density_of_states": 0.41, "harmonic_mean": 0.37}, "hole": {"density_of_states": 1.0, "harmonic_mean": 0.49}}}, "notes_on_the_results": {"notes_with_values_in_HSE06_unless_they_name_another_method": ["In HSE06 and r²SCAN the carrier changes its orbital on the defect between the minima. The curves keep to one orbital, so barriers beyond that change are less sure."]}, "run_times": ["HSE06 relaxation and search for lower electronic states in our DFT code, 3 runs (216 atoms): 29 to 54 s each on one H100.", "HSE06 in our DFT code: both charges' relaxations, the points of both curves, and the searches for lower electronic states (216 atoms): 226 s on one H100.", "HSE06 relaxation of the perfect supercell, and band edges in the primitive cell, in our DFT code (216 atoms): 10 s on one H100.", "HSE06 electron–phonon couplings with the band edges in our DFT code (216 atoms): 113 s on one H100.", "DD-r²SCAN in our DFT code: both charges' relaxations, the points of both curves, and the searches for lower electronic states (216 atoms): 268 s on one H100.", "DD-r²SCAN relaxation of the perfect supercell, and band edges in the primitive cell, in our DFT code (216 atoms): 12 s on one H100.", "HISS in our DFT code: both charges' relaxations, the points of both curves, and the searches for lower electronic states (216 atoms): 327 s on one H100.", "HISS relaxation of the perfect supercell, and band edges in the primitive cell, in our DFT code (216 atoms): 22 s on one H100.", "r²SCAN in our DFT code: both charges' relaxations, the points of both curves, and the searches for lower electronic states (216 atoms): 926 s on 32 vCPUs (AMD EPYC 9755).", "r²SCAN relaxation of the perfect supercell, and band edges in the primitive cell, in our DFT code (216 atoms): 12 s on 32 vCPUs (AMD EPYC 9755)."]}